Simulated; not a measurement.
{"title": "I• breaking the Si–Si dimer bond of (*Si)₂(*SiI)SiI, on Si(100)-(2×1), with one I on each dimer atom", "sort": "a radical's attack on a dimer bond", "process": "chemical etching, by neutral molecules or atoms in a vacuum, with no ions, light or solvent", "equation": "(*Si)₂(*SiI)SiI + I(g) → (*Si)₂SiI₂ + *SiI•", "notation": "A star marks an atom that is bound to the rest of the solid, a dot a dangling bond, and (g) one molecule or atom in the gas.", "surface": "Si(100)-(2×1), with one I on each dimer atom. It was made from the H-ended face, with I in place of each H.", "molecules": ["I, iodine atom"], "series": [{"series": "A radical breaks one of a surface atom's bonds (the surface: Si(100)-(2×1), with one I on each dimer atom; the site: 1; the bond: to *SiI (a dimer bond); the atom's end groups: I; the atom's bonds to the solid: 3; the atom that the radical attacks: the reacting one)", "what_changes": "the etchant", "here": "I"}, {"series": "A radical breaks one of a surface atom's bonds (the etchant: I; the surface: Si(100)-(2×1), with one I on each dimer atom; the site: 1; the atom's end groups: I; the atom's bonds to the solid: 3; the atom that the radical attacks: the reacting one; the kind of bond: one to the solid)", "what_changes": "the bond", "here": "to *SiI (a dimer bond)"}, {"series": "A radical breaks one of a surface atom's bonds (the etchant: I; the atom's end groups: I; the atom's bonds to the solid: 3; the atom that the radical attacks: the reacting one; the kind of bond: one to the solid)", "what_changes": "the surface and its site, and where an atom has unlike bonds the one that breaks", "here": "Si(100)-(2×1), with one I on each dimer atom; site 1; (*Si)₂(*SiI)SiI; bond to *SiI (a dimer bond)"}, {"series": "A radical breaks one of a surface atom's bonds (the etchant: X; the surface: Si(100)-(2×1), with one X on each dimer atom; the site: 1; the bond: to *SiX (a dimer bond); the atom's end groups: X; the atom's bonds to the solid: 3; the atom that the radical attacks: the reacting one)", "what_changes": "the halogen X", "here": "I"}], "method": {"slab": "The slab was cut from the bulk crystal, with 7 atomic layers and an H-capped back. The lowest 2 layers and their H are held. For this record DFT relaxed all but the 32 held atoms of the slab's 80 (Si₅₆H₁₆I₈), in a periodic cell of 10.87 by 10.87 Å at 90° (1.18 nm²) that is 27.5 Å high.", "dft": "Plane-wave PAW DFT, with a cutoff of 510 eV (around which the plane waves fade out), a 2×2 mesh of k-points shifted from Γ by 0.5 and 0.5 of a step, Gaussian smearing of 0.01 eV and a dipole correction. Each gas is one molecule in a box, at the same cutoff. Structures were converged on r²SCAN+rVV10's own forces, to 0.03 eV/Å unless a doubt says otherwise, by our optimiser, in which a learned potential only chooses the next point. Each energy is then a single point with a search for lower electronic states, magnetic ones included. The values in HSE06-D3(BJ), rev-vdW-DF2 and RPBE are such single points on r²SCAN+rVV10's structures, and not those methods' own minima or saddles. RPBE has no dispersion term, so can put a state that dispersion binds, as it does a large adsorbed molecule, far too high.", "search": "Paths were searched with the potential PET-MAD (PET-MAD-S 1.6, learned from r²SCAN without spin), with D3(BJ) added. From 1 choice of reacting atoms it relaxed 126 poses with the bonds half made, tried to climb from 12 of them to saddles, and drove the bonds from 26 other starts, and found 6 paths, repeats included. 3 of the lowest paths were then tried in DFT. The record gives one that runs downhill from the gas if there is one, and otherwise the lowest, preferring those without side reactions. Each saddle has a negative curvature in DFT, and was followed down on both sides. A lower path, or another reaction altogether, may exist. Any barrier between the gas and the path's start wasn't searched for in DFT. Beside those counts, a second search from 24 new starts, with another learned potential, offered DFT two further paths. Paths that begin after some other reaction were refused. That was so for 23 of the first search's tries, so another reaction may come first. The lowest product was also sought by a second search, from new starts. Products with no other broken bond were also sought from every side of the bond. In a further try DFT led the etchant to the bond along 1 open line, which PET-MAD had helped to choose. On a line, one of the etchant's atoms was held near points 0.2 Å apart while the rest relaxed roughly, and was then let go. Saddles were sought freely from the humps of any line that ended as asked. Of 1 start, none gave the step's new bonds with no other change, and 1 took the etchant to another atom or bond.", "zero_point_terms": "They are harmonic, from the vibrations of 10 atoms at and around the reacting bonds, with all the others held.", "warnings": "The optimiser's points go through the program's interface for dynamics, which can warn of a trajectory's energy whenever the search jumps to an unrelated structure. A real change of electronic state at a given structure shows against its single point, and is then listed as a doubt."}, "known_errors": ["For five abstractions of H from silanes and germane by H or Br atoms in the gas, whose measured activation energies are 0.03 to 0.22 eV, r²SCAN+rVV10 and HSE06-D3(BJ) gave no barrier, and CCSD(T) on r²SCAN+rVV10's paths was 67% too low, so all missed our mark. The highest step of one atom's removal didn't predict the measured activation energies of eight whole etches of Si and SiO₂, and missed our mark. Three of those, all by halogens or their atoms, had a stage for which no path to a stable product was found, and the other five were off by 0.8 eV on average (about 80%).", "In a random 44 steps with a whole barrier, a harder search from another seed moved that by a mean 0.04 eV (3%), and lowered no highest saddle by over 0.05 eV, but in two it found only a barrier 0.3 or 0.5 eV (5 or 48%) higher. Of eight with a partial or stray path, it lowered one by 1.05 eV (75% of those barriers' mean). Of 11 with no barrier, it gave a saddle in one. ", "Energies are electronic ones, extrapolated to no smearing, with no zero-point, thermal or entropy terms and no spin–orbit coupling. They hold for this slab and coverage, and the slab's size wasn't varied for this case."], "doubts": ["Semilocal DFT spreads an unpaired electron too widely, which usually lowers a radical's barriers, and can remove them.", "Spin–orbit coupling is left out. It lowers a free halogen atom more than a bound one, so energies from the gas are too low, slightly for Cl and most for I.", "This face is ideally flat, whereas an etched wafer is rougher.", "Some of these results are doubtful; see the notes after them."], "reacting_bonds": {"mechanism_searched": "The radical binds to the reacting Si atom, and the bond parts. An attack on the bond's other atom is another step.", "site_and_mechanism": "directly", "bonds_to_form": ["Si49–I81"], "bonds_to_break": ["Si49–Si52"]}, "outcome": "One saddle was found on the path. The etchant first binds elsewhere (Si48–I81), so the path starts from there.", "values": [{"quantity": "barrier, on a path where the etchant first binds elsewhere", "definition": "The energy of the saddle less that of the adsorbed complex. The path itself starts 1.24 eV above the latter, and no barrier between those two was calculated.", "eV": {"r²SCAN+rVV10": 1.62, "HSE06-D3(BJ)": 1.29, "rev-vdW-DF2": 1.47, "RPBE": 2.21}, "agreement": "The slab's 3 methods with dispersion span 0.33 eV, or 20% of r²SCAN+rVV10's value.", "zero_point_term_to_add_eV": {"r²SCAN+rVV10": 0.0}}, {"quantity": "saddle's energy from the gas, on a path where the etchant first binds elsewhere", "definition": "The energy of the saddle less that of the reactants apart. It's negative where the saddle lies below the gas's level.", "eV": {"r²SCAN+rVV10": 1.07, "HSE06-D3(BJ)": 0.71, "rev-vdW-DF2": 0.85, "RPBE": 1.97}, "agreement": "The slab's 3 methods with dispersion agree on the sign, and span 0.36 eV, or 34% of r²SCAN+rVV10's value. RPBE, without dispersion, has the same sign as r²SCAN+rVV10.", "zero_point_term_to_add_eV": {"r²SCAN+rVV10": 0.0}}, {"quantity": "reverse barrier, on a path where the etchant first binds elsewhere", "definition": "The energy of the saddle less that of the path's end.", "eV": {"r²SCAN+rVV10": 0.08, "HSE06-D3(BJ)": -0.03, "rev-vdW-DF2": 0.13, "RPBE": 0.07}, "agreement": "The slab's 3 methods with dispersion lie on both sides of zero, and span 0.16 eV.", "zero_point_term_to_add_eV": {"r²SCAN+rVV10": -0.02}}, {"quantity": "adsorption energy", "definition": "The energy of the adsorbed complex less that of the reactants apart. It's negative where the gas binds, before it reacts. Only places near the reacting sites were searched.", "eV": {"r²SCAN+rVV10": -0.55, "HSE06-D3(BJ)": -0.58, "rev-vdW-DF2": -0.62, "RPBE": -0.24}, "agreement": "The slab's 3 methods with dispersion agree on the sign, and span 0.07 eV, or 13% of r²SCAN+rVV10's value. RPBE, without dispersion, has the same sign as r²SCAN+rVV10.", "zero_point_term_to_add_eV": {"r²SCAN+rVV10": 0.0}}, {"quantity": "reaction energy", "definition": "The energy of the path's end less that of the reactants apart. It's negative where the step releases energy. The product is the minimum in which this path ends, and may not be the lowest.", "eV": {"r²SCAN+rVV10": 0.98, "HSE06-D3(BJ)": 0.74, "rev-vdW-DF2": 0.72, "RPBE": 1.9}, "agreement": "The slab's 3 methods with dispersion agree on the sign, and span 0.26 eV, or 27% of r²SCAN+rVV10's value. RPBE, without dispersion, has the same sign as r²SCAN+rVV10.", "zero_point_term_to_add_eV": {"r²SCAN+rVV10": 0.02}}], "notes": ["Where two minima follow each other on the path, the saddle between them wasn't located. They can differ in conformation or in bonding.", "A separate search over sites and conformers found no product of this equation alone that lies more than 0.05 eV below this path's."], "states": {"about": "All of these are r²SCAN+rVV10's, unless a key names another method. An atom's number is its place in the cell, and a bonded neighbour is any atom within about 1.3 times the sum of the covalent radii, which at a saddle can be a mere contact. Energies count from the surface before the step, with any arriving gas far away. An imaginary wavenumber is from DFT's curvature along a direction that the optimiser's model gave, so its size is a lower limit. Bader's charges are left out where their basins were doubtful, and on a slab with covalent bonds between like atoms, where their signs can mislead. Löwdin's are on another scale, and are too positive by the electrons that their orbitals miss, as their mean shows. Atoms' moments are Hirshfeld's. A slab's gap and edges are those of the whole thin slab at its k-points, surface states and underside included, so they aren't the material's own. Those points omit Γ, so they can overstate even the slab's gap, and serve only to compare states. The dipole is the whole cell's, and is positive where its positive end is on top.", "in_order": [{"state": "the surface before the step", "is": "a minimum", "lengths_Å": {"Si49–Si52": 2.41}, "bonded_neighbours_Å": {"Si49": "Si48 2.33, Si41 2.33, Si52 2.41, I73 2.45", "Si52": "Si44 2.38, Si43 2.38, Si49 2.41, I76 2.46"}, "loewdin_charges_e": {"Si49": 0.17, "Si52": 0.17, "mean of all atoms": 0.04}, "gap_eV": {"r²SCAN+rVV10": 1.4, "HSE06-D3(BJ)": 1.84}, "band_edges_from_the_vacuum_eV": {"r²SCAN+rVV10": {"highest_filled": -5.54, "lowest_empty": -4.14}, "HSE06-D3(BJ)": {"highest_filled": -5.84, "lowest_empty": -4.0}}, "dipole_e_Å": -0.29}, {"state": "the arriving gas", "is": "an atom of I", "bonded_neighbours_Å": {"I81": "none"}, "loewdin_charges_e": {"I81": 0.01, "mean of all atoms": 0.01}, "moments_muB": {"molecule": 1.0, "I81": 1.0}}, {"state": "the adsorbed complex", "is": "a minimum off the path, the lowest that was found with the gas whole, which may lie at another site", "energy_eV": -0.55, "lengths_Å": {"I81–I78": 3.16, "I81–I77": 4.08}, "bonded_neighbours_Å": {"I77": "Si53 2.45", "I78": "Si54 2.49, I81 3.16", "I81": "I78 3.16"}, "loewdin_charges_e": {"I77": -0.01, "I78": 0.11, "I81": -0.21, "mean of all atoms": 0.04}, "moments_muB": {"cell": 1.0, "I81": 0.65, "I78": 0.21}, "gap_eV": {"r²SCAN+rVV10": 0.74, "HSE06-D3(BJ)": 1.23}, "dipole_e_Å": -0.63, "other_bonds_since_the_reactants": "I78–I81 formed"}, {"state": "the path's start", "is": "a minimum", "energy_eV": 0.69, "lengths_Å": {"Si49–I81": 3.53, "Si49–Si52": 2.38}, "other_bonds_since_the_reactants": "Si45–I81 and Si48–I81 formed"}, {"state": "intermediate 1", "is": "a minimum", "energy_eV": 0.63, "lengths_Å": {"Si49–I81": 3.1, "Si49–Si52": 2.37}, "other_bonds_since_the_reactants": "Si45–I81, Si48–I81 and I78–I81 formed"}, {"state": "the saddle", "is": "a saddle", "energy_eV": 1.07, "lengths_Å": {"Si49–I81": 2.52, "Si49–Si52": 3.06}, "angles_deg": {"Si52–Si49–I81": 147}, "imaginary_wavenumber_per_cm": 30, "bonded_neighbours_Å": {"Si49": "Si48 2.34, Si41 2.39, I73 2.50, I81 2.52", "Si52": "Si44 2.30, Si43 2.33, I76 2.46, I73 3.03", "I81": "Si49 2.52"}, "loewdin_charges_e": {"Si49": 0.25, "Si52": 0.12, "I81": -0.02, "mean of all atoms": 0.04}, "moments_muB": {"cell": 1.0, "Si52": 0.33, "I73": 0.2}, "gap_eV": {"r²SCAN+rVV10": 0.71, "HSE06-D3(BJ)": 1.0}, "dipole_e_Å": -0.21, "other_bonds_since_the_reactants": "Si52–I73 formed"}, {"state": "intermediate 2", "is": "a minimum", "energy_eV": 1.06, "lengths_Å": {"Si49–I81": 2.48, "Si49–Si52": 3.42}, "other_bonds_since_the_reactants": "Si52–I73 formed"}, {"state": "the path's end", "is": "a minimum", "energy_eV": 0.98, "lengths_Å": {"Si49–I81": 2.44, "Si49–Si52": 3.81}, "bonded_neighbours_Å": {"Si49": "Si48 2.30, Si41 2.35, I81 2.44, I73 2.56", "Si52": "Si44 2.30, Si43 2.36, I76 2.44, I73 2.56", "I81": "Si49 2.44"}, "loewdin_charges_e": {"Si49": 0.23, "Si52": 0.23, "I81": 0.01, "mean of all atoms": 0.04}, "gap_eV": {"r²SCAN+rVV10": 0.0, "HSE06-D3(BJ)": 0.0}, "dipole_e_Å": -0.08, "other_bonds_since_the_reactants": "Si52–I73 formed"}]}, "structures": {"about": "Positions in Å of the reacting groups and the atoms that hold them, with the vacuum along +z. The minima and saddles are r²SCAN+rVV10's. The slab is periodic in its plane, so two bonded atoms may be printed a cell apart.", "the path's start": "Si41 4.10 6.66 13.67; Si43 4.01 1.41 13.68; Si44 6.77 4.21 13.67; Si45 -1.39 6.84 13.90; Si48 1.39 4.03 13.90; Si49 3.35 4.82 14.99; Si52 5.05 3.16 14.81; I73 3.16 4.97 17.46; I76 6.21 2.46 16.84; I81 0.00 5.43 15.89", "the saddle": "Si41 4.11 6.70 13.70; Si43 4.01 1.42 13.62; Si44 6.77 4.25 13.62; Si45 -1.39 6.88 13.84; Si48 1.43 3.90 13.71; Si49 2.88 5.16 15.04; Si52 5.13 3.11 14.77; I73 3.92 4.44 17.21; I76 6.73 2.11 16.35; I81 0.77 5.85 16.25", "the path's end": "Si41 4.12 6.78 13.64; Si43 4.04 1.37 13.64; Si44 6.80 4.25 13.66; Si45 -1.40 6.88 13.84; Si48 1.36 3.90 13.66; Si49 2.67 5.37 14.85; Si52 5.48 2.79 14.85; I73 4.08 4.08 16.56; I76 7.16 2.22 16.53; I81 0.99 5.93 16.53"}, "notes_on_the_results": {"doubts": ["The layer is crowded, with a I of the reacting atom 3.75 Å from another atom's, and the energies include that strain or its relief.", "The path's start lies 1.24 eV above the adsorbed complex. No path up to it was converged, so a higher saddle may lie there.", "In the path's end the total moment doesn't fit the number of electrons, since levels are partly filled over the k-points. That is no true spin state of one reacting site.", "In the path's end I73 bridges Si49 and Si52, which the equation doesn't show."]}, "run_times": ["r²SCAN+rVV10 relaxation, with the learned potential PET-MAD choosing the steps, 8 runs (80 to 81 atoms): 39 to 2,445 s each on 16 vCPUs (AMD EPYC, Intel Xeon, Intel Xeon 6975P-C).", "r²SCAN+rVV10 single point, with a search for lower electronic states, 13 runs (80 to 81 atoms): 71 to 597 s each on 16 vCPUs (AMD EPYC, Intel Xeon, Intel Xeon Platinum 8488C).", "search for the step's paths with the learned potential PET-MAD and D3(BJ) (81 atoms): 7,029 s on 16 vCPUs (AMD EPYC).", "starts for a second search with the learned potential PET-MAD and D3(BJ) (81 atoms): 169 s on 8 vCPUs (AMD EPYC).", "searches for saddles and their ends with a learned potential, and not DFT (81 atoms): 61 s on one shared H100.", "single points on a second search's paths with the learned potential PET-MAD and D3(BJ) (81 atoms): 42 s on 4 vCPUs (AMD EPYC).", "r²SCAN+rVV10 relaxation of a molecule in the DFT code, with the learned potential PET-MAD choosing the steps (1 atoms): 49 s on 8 vCPUs (AMD EPYC).", "r²SCAN+rVV10 single point of a molecule in the DFT code, with a search for lower electronic states (1 atoms): 74 s on 8 vCPUs (AMD EPYC).", "r²SCAN+rVV10 search for saddles and their ends in the DFT code, with the learned potential PET-MAD choosing the steps (81 atoms): 8,451 s on 16 vCPUs (Intel Xeon).", "search for the lowest product with the learned potential PET-MAD and D3(BJ) (81 atoms): 232 s on 16 vCPUs (AMD EPYC).", "first guesses at the step's saddles with the learned potential PET-MAD and D3(BJ) (81 atoms): 224 s on 16 vCPUs (AMD EPYC).", "relaxations with a learned potential, and not DFT (81 atoms): 37 s on one shared H100.", "checks of the proposed structures with the learned potential PET-MAD and D3(BJ) (81 atoms): 17 s on 8 vCPUs (Intel Xeon).", "rev-vdW-DF2 single point of a molecule in the DFT code, with a search for lower electronic states (1 atoms): 57 s on 8 vCPUs (AMD EPYC).", "RPBE single point of a molecule in the DFT code, with a search for lower electronic states (1 atoms): 26 s on 8 vCPUs (AMD EPYC).", "HSE06-D3(BJ) single point of a molecule in the DFT code, with a search for lower electronic states (1 atoms): 38 s on 8 vCPUs (AMD EPYC).", "rev-vdW-DF2 single point, with a search for lower electronic states (80 atoms): 39 s on 16 vCPUs (AMD EPYC).", "RPBE single point, with a search for lower electronic states (80 atoms): 28 s on 16 vCPUs (AMD EPYC).", "HSE06-D3(BJ) single point, with a search for lower electronic states (80 atoms): 15 s on one H100.", "rev-vdW-DF2 single points on 3 structures in the DFT code, with a search for lower electronic states (81 atoms): 527 s on 16 vCPUs (AMD EPYC).", "RPBE single points on 3 structures in the DFT code, with a search for lower electronic states (81 atoms): 342 s on 16 vCPUs (AMD EPYC 9755).", "HSE06-D3(BJ) single points on 3 structures in the DFT code, with a search for lower electronic states (81 atoms): 47 s on one H100.", "r²SCAN+rVV10 force constants by finite differences in the DFT code, 4 runs (80 to 81 atoms): 1,014 to 2,054 s each on 16 vCPUs (AMD EPYC 9755).", "r²SCAN+rVV10 force constants by finite differences in the DFT code (1 atoms): 93 s on 8 vCPUs (AMD EPYC).", "search for open lines to the bond with the learned potential PET-MAD and D3(BJ) (81 atoms): 126 s on 16 vCPUs (Intel Xeon).", "r²SCAN+rVV10 search for a direct attack in the DFT code, with the learned potential PET-MAD choosing the steps (81 atoms): 1,580 s on 16 vCPUs (Intel Xeon).", "search for an intact product with the learned potential PET-MAD and D3(BJ) (81 atoms): 288 s on 16 vCPUs (Intel Xeon)."]}